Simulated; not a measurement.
{"formula": "LaRuF6", "space_group": "Fm-3m", "property": "orbital make-up of the electronic states", "method": {"name": "r²SCAN, with Löwdin's projections of the states", "program": "our DFT code", "known_error": "In our tests on 61 crystals, our DFT code and VASP agreed within 0.05 eV on a centre and 1 point on a share nine times in ten, but another choice of orbitals often changes a share by 10 to 60% of itself, and typically moves a centre by 0.1 eV, or by 0.3 for an early metal's d and 0.7 for a metal's p."}, "notes": ["Our DFT code projects the states on free atoms' orbitals, made orthogonal by Löwdin's method, and our own script averages over energy, so counts and shares are approximate.", "A shell's centre is the mean energy of the middle 80% of its filled states, over all its element's atoms, and its marks are the means around their 10% and 90% points. Its count includes its share of the bonds, so a formally empty shell has one too.", "What a shell has below the lowest energy that is counted, as in the 2s bands of N, O and F, is left out, so its count can be short.", "Energies are from the valence-band top, and states are counted down to −12 eV. A shell may have gaps between its marks, so its centre is a mean and needn't be a level. Weight in a distant band can pull a mark far out, and the centre too.", "The shares of the highest filled and the lowest empty state are means over any states that are degenerate with them. Those within 0.3 eV can differ, since a flatter band nearby can outweigh that state.", "The rest of the states lies in shells that aren't named, such as most elements' outer s, or in no orbital, as between the atoms. Most metals' empty p shells aren't projected on, so their neighbours' counts and shares take in part of that weight.", "The d shell of La is wide enough to take in part of the neighbours' states, so its weight in the filled states can be too high.", "The f shell of La is empty in the free atom, so its count is mixed in from other states, and its weight in the filled states depends much on the projection.", "The remaining notes are on the crystal's structure and ground state.", "r²SCAN can choose the wrong magnetic order, or give one to a crystal that really has none."], "caution": "The crystal's structure or ground state is in some doubt; see the notes after the results.", "values": {"filled_shells": {"La 5d": {"electrons_per_atom": 0.9, "centre_eV": -5.87, "lower_mark_eV": -7.5, "upper_mark_eV": -3.1}, "La 4f": {"electrons_per_atom": 0.2, "centre_eV": -5.23, "lower_mark_eV": -6.5, "upper_mark_eV": -2.2}, "Ru 4d": {"electrons_per_atom": 6.0, "centre_eV": -2.3, "lower_mark_eV": -7.0, "upper_mark_eV": -0.1}, "F 2p": {"electrons_per_atom": 5.5, "centre_eV": -5.38, "lower_mark_eV": -6.9, "upper_mark_eV": -4.4}}, "shares_within_0.3_eV_of_the_valence_band_top_percent": {"Ru 4d": 81, "F 2p": 16, "La 5d": 1, "La 4f": 1, "the rest": 1}, "shares_within_0.3_eV_of_the_conduction_band_bottom_percent": {"Ru 4d": 83, "F 2p": 13, "La 5d": 2, "La 4f": 1, "the rest": 1}, "shares_of_the_highest_filled_state_percent": {"Ru 4d": 80, "F 2p": 19, "the rest": 1}, "shares_of_the_lowest_empty_state_percent": {"Ru 4d": 84, "F 2p": 12, "La 5d": 3, "the rest": 1}}, "structure": {"cell": {"a": 8.636}, "sites": [["La", "4a", 0, 0, 0], ["Ru", "4b", 0.5, 0.5, 0.5], ["F", "24e", 0.2693, 0, 0]], "relaxed_in": "r²SCAN", "starting_structure": "a calculated one from the Alexandria database"}, "ground_state": {"method": "r²SCAN", "program": "our DFT code", "energy_above_hull_meV_per_atom": 116, "magnetic_order": "antiferromagnetic"}, "notes_on_the_results": {"notes": ["The remaining notes are on the crystal's structure and ground state.", "A distortion to a lower symmetry shifts atoms by up to 0.03 Å, which is averaged out in the structure that is given.", "Without a U, the gap in r²SCAN of a compound with moments on an open d shell can be several times too narrow.", "The ground state leaves out spin–orbit coupling, which is strong on Ru, and can change or remove the moments, and with them the order and any gap."]}, "run_times": {"this_property": ["Our DFT code, r²SCAN single point with density of states (16 atoms, 100 k-points, 567-point k-mesh for the density of states, spin-polarised): 47 s on 16 vCPUs (AMD EPYC)."]}}